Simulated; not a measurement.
{"property": "capture of carriers at a defect's level", "host": "monoclinic HfO₂", "formula": "HfO2", "space_group": "P2_1/c", "defect": "Al on a site of Hf next to Ti on a site of Hf", "symbol": "Al_Hf–Ti_Hf", "level": "(+1/0)", "series": ["Capture at the levels of Al_Hf–Ti_Hf in monoclinic HfO₂", "Capture at the (+1/0) level of Al_Hf in monoclinic HfO₂, alone and with a neighbouring defect", "Capture at the (+1/0) level of Ti_Hf in monoclinic HfO₂, alone and with a neighbouring defect"], "method": "Every value is calculated by DFT, and not measured, in our plane-wave PAW DFT code. Each is under its method's name: the screened hybrid HSE06; DD-r²SCAN, which is r²SCAN with a share of 1/ε∞ = 0.22 of unscreened exact exchange; the middle-range hybrid HISS; or plain r²SCAN, whose gap is too narrow. The cell has 144 sites, on r²SCAN's lattice, with one mean-value k-point and smooth cutoffs centred on 510 eV (HSE06 and HISS) and 540 eV (DD-r²SCAN and r²SCAN). Each charge's start came from a search of many sites, shapes and spins in r²SCAN and HSE06, on an earlier build. HSE06 relaxed those starts. To find two states that a downhill path joins, one charge's structure is then given the other charge and relaxed. Each method relaxed both states at those spins, and followed each along the line through the minima, with closed shells kept unpolarised. Lower electronic states were searched for at both minima's structures, and not at the other points. The points take a looser SCF tolerance than the default, which moved a test's energy by under 0.2 meV. Where the carrier leaves its orbital on the defect, the difference of the two curves is extended as a straight line. Levels have Kumagai and Oba's correction (Phys. Rev. B 89, 195205), and count from that method's own band edges. The ions beyond the cell are added, as a second vibration that a point charge displaces, to the relaxation energies, Huang–Rhys factors, light, barriers and cross-sections. Cross-sections follow Alkauskas, Yan and Van de Walle (Phys. Rev. B 90, 075202), on each method's anharmonic curves. All take HSE06's electron–phonon coupling with the bands within 26 meV of the edge, uncorrected for the cell's charge, and a point charge's Sommerfeld factor at HSE06's harmonic mean mass. That analysis is by our own code. There is no spin–orbit coupling, dispersion term, vibrational entropy or narrowing of the gap by vibrations.", "lab_check": {"result": "This kind missed most of the marks that were set before it was compared with measurements. Only its levels passed. The figures are HSE06's, mostly for Si, Ge and GaN, and no gate oxide or silicon nitride was checked.", "levels": "Passed in HSE06 and DD-r²SCAN, and missed in the other two. 55 of 57 were found, and missed by 0.13 eV on average (10% of the gap), and by up to 0.67. DD-r²SCAN's missed by 0.13, HISS's by 0.18 and r²SCAN's by 0.28. Differences within a host missed by 0.14 eV, which is 90% of their mean size, though those over 0.2 eV had the right sign in 93% of pairs. The only three in oxides (Ga₂O₃ and ZnO) were all about 0.4 eV too shallow (34 to 71% of their depth). HSE06's gaps of GaN and AlN are 8% too narrow, and the other hybrids' 5 to 16% too wide. Oxides' gaps may be further off.", "relaxation_energies": "Missed. 20 were too large by 0.17 eV on average (53% of the measured mean), as an offset and not a factor, and the other hybrids' were larger still. In GaN about 0.07 eV of that comes from how the measured ones are defined. Changes within a host were good to 28%, and those over 0.1 eV had the right sign in 96% of pairs. Ten phonon energies were 37% too low, largely as they leave out the ions beyond the cell.", "light": "Missed. All 16 energies were too low, by 0.45 eV on average (17%; DD-r²SCAN's missed by 12% and HISS's by 11%) and by up to 1.3 in ZnO, though changes over 0.2 eV within a host all had the right sign. Ten widths in GaN were within 11% on average, but their order was unreliable.", "cross_sections": "Missed badly. 30 of 44 got a value. The 16 that release under three times their relaxation energy were off by a median factor of 10, and by up to 10⁵. The other 14 were off by a median factor of about 6,000, and by up to 10¹⁰ or more, nearly all too low, as were all 7 at attractive centres.", "barriers": "Missed. The cross-sections' own had a value for only 11, which missed by 0.02 eV on average, or as much as their size. Of the 16 classical barriers on the curves, 8 were under 0.1 eV, and the rest were 0.12 to 2.3 eV. So a high barrier or a small cross-section here doesn't show that the real capture is slow."}, "known_error": "A random sample, of 69 levels of 25 defects, was repeated in HSE06 in a cell about twice as large, at one k-point. In gaps over 2 eV the levels moved by 0.3% of the gap on average, the relaxation energies by 1.5% of their mean and the barriers by 5% of theirs. In narrower gaps those were 1.3%, 7% and 27%, the last mostly in a few cases. Cross-sections typically moved under twofold, but at worst by over 10⁵ (in Ge). By the later, fuller set of those repeats, about one in nine distances between the minima, and one in seven Huang–Rhys factors, moved by 10% or more. Searching 26 crossings in all coordinates changed their barriers by about 20% of their mean, and lowered 5 by over 0.1 eV. In a small cell, VASP's HSE06 repeated 172 sums of the two relaxation energies to 0.3% of their mean in the wider gaps, and to 0.5% in the narrower. In one more it ended in another electronic state, and was 55% higher. A barrier that rests on an extended curve is rough. Searching 61 defects again, with three times the random moves, found a lower state at 7 of their 183 stable charges (4%).", "definitions": "Q is the mass-weighted distance along the straight line from the higher charge's minimum (x = 0) to the lower's (x = 1). A charge's relaxation energy is its energy at the other's structure above its own minimum. Its phonon energy is from the cell's curvature along Q about that minimum, and its Huang–Rhys factor counts the phonons in its relaxation. A barrier on the curves is the least classical energy at which the two states meet, with the carrier at its band's edge. Tunnelling or a crossing off the line can make a real activation energy far lower, and a repulsive centre's field adds to it. Marcus's is (released − λ)²/4λ, for the mean relaxation energy λ, where the two are within twofold. A capture is inverted if it releases more than the final charge's relaxation energy. Light's energies are vertical ones, between the level and that band's edge. They're given where they lie in the gap and both charges keep the carrier on the defect, and don't show that it glows. A width is at half height, for a Gaussian. It takes one vibration along the line for all those in the cell, and so is narrower than they would give wherever soft and stiff ones both take part. A cross-section is for direct capture by many phonons alone, into one final structure, and is the coefficient over √(3kT/m), with the density-of-states mass. It leaves out capture through excited or hydrogen-like states, other vibrations, Auger capture and light, so a real one can be far larger. The carrier is taken to be in its band, though many oxides trap holes by themselves. A host's atom between the sites, with an empty site beside it, has sometimes just swung aside by about 1 Å, with its bonds whole. A small v is a vacancy.", "notes_with_values_in_HSE06_unless_they_name_another_method": ["In this host HSE06 traps a hole with no defect, about 0.11 eV from its band's edge. So a defect binds one only by as much as its level is deeper than that.", "Some of these results are doubtful; see the notes after them."], "band_gap_eV": {"HSE06": 5.72, "DD-r²SCAN": 6.58, "HISS": 6.58, "r²SCAN": 4.59}, "level_above_valence_band_eV": {"HSE06": 0.63, "DD-r²SCAN": 1.07, "HISS": 1.07, "r²SCAN": -0.03}, "distance_between_the_minima_u½Å": {"HSE06": 2.83, "DD-r²SCAN": 2.95, "HISS": 3.09, "r²SCAN": 2.44}, "longest_move_of_an_atom_Å": {"HSE06": 0.14, "DD-r²SCAN": 0.16, "HISS": 0.17, "r²SCAN": 0.15}, "part_of_each_relaxation_energy_from_ions_beyond_the_cell_eV": 0.28, "states": [{"charge": 1, "net_spin_μB": 2, "structure_in_HSE06": "One Al lies 0.38 Å from a 7-fold site of Hf, with 6 O at 1.84 to 2.13 Å. One Ti lies on a 7-fold site of Hf, with 7 O at 1.86 to 2.29 Å. Those two atoms are 3.92 Å apart.", "relaxation_is_a_rough_one_from_an_extended_curve_in": "HSE06, DD-r²SCAN and r²SCAN", "relaxation_energy_eV": {"HSE06": 0.97, "DD-r²SCAN": 1.2, "HISS": 1.33, "r²SCAN": 0.59}, "phonon_energy_meV": {"HSE06": 27, "DD-r²SCAN": 30, "HISS": 30, "r²SCAN": 22}, "Huang_Rhys_factor": {"HSE06": 29.0, "DD-r²SCAN": 34.0, "HISS": 38.0, "r²SCAN": 17.0}}, {"charge": 0, "net_spin_μB": 1, "structure_in_HSE06": "One Al lies on a 7-fold site of Hf, with 6 O at 1.85 to 2.07 Å. One Ti lies on a 7-fold site of Hf, with 7 O at 1.85 to 2.47 Å. Those two atoms are 3.73 Å apart.", "relaxation_energy_eV": {"HSE06": 1.08, "DD-r²SCAN": 1.3, "HISS": 1.42, "r²SCAN": 0.73}, "phonon_energy_meV": {"HSE06": 31, "DD-r²SCAN": 34, "HISS": 34, "r²SCAN": 28}, "Huang_Rhys_factor": {"HSE06": 29.0, "DD-r²SCAN": 34.0, "HISS": 37.0, "r²SCAN": 19.0}}], "electron_capture": {"reaction": "Al_Hf–Ti_Hf(+1) + e⁻ → Al_Hf–Ti_Hf(0)", "centre": "attractive", "energy_released_eV": {"HSE06": 5.09, "DD-r²SCAN": 5.51, "HISS": 5.5, "r²SCAN": 4.62}, "barrier_rests_on_an_extended_curve_in": "HSE06, DD-r²SCAN, HISS and r²SCAN", "barrier_on_the_curves_eV": {"HSE06": "over 2.5", "DD-r²SCAN": "over 2.5", "HISS": "over 2.5", "r²SCAN": "over 2.5"}, "Marcus's_barrier_eV": {"HSE06": "over 2.5", "DD-r²SCAN": "over 2.5", "HISS": "over 2.5", "r²SCAN": "over 2.5"}, "emitted_light_eV": {"HSE06": 4.01, "DD-r²SCAN": 4.21, "HISS": 4.08, "r²SCAN": 3.89}, "its_width_at_0_K_eV": {"HSE06": 0.49, "DD-r²SCAN": 0.53, "HISS": 0.56, "r²SCAN": 0.43}, "doubts_on_the_cross_section": "In HSE06 the capture releases over three times its relaxation energy, where one vibration gives far too little, and other routes usually take over. An attractive centre often captures much faster through its hydrogen-like states.", "direct_multiphonon_cross_section_at_300_K_cm²": {"HSE06": "under 1e-24", "DD-r²SCAN": "under 1e-24", "r²SCAN": "under 1e-24"}, "in_HSE06": {"coupling_eV_per_u½Å": 0.02, "coupling_taken_at": "Al_Hf–Ti_Hf(+1)", "Sommerfeld_factor_at_300_K": 10.0}}, "hole_capture": {"reaction": "Al_Hf–Ti_Hf(0) + h⁺ → Al_Hf–Ti_Hf(+1)", "centre": "neutral", "energy_released_eV": {"HSE06": 0.63, "DD-r²SCAN": 1.07, "HISS": 1.07, "r²SCAN": -0.03}, "barrier_rests_on_an_extended_curve_in": "HSE06, DD-r²SCAN and r²SCAN", "barrier_on_the_curves_eV": {"HSE06": 0.03, "DD-r²SCAN": 0.0, "HISS": 0.01}, "Marcus's_barrier_eV": {"HSE06": 0.04, "DD-r²SCAN": 0.01, "HISS": 0.02, "r²SCAN": 0.18}, "absorbed_light_that_frees_the_carrier_eV": {"HSE06": 1.71, "DD-r²SCAN": 2.37, "HISS": 2.5, "r²SCAN": 0.7}, "doubts_on_the_cross_section": "A value over 1.4e-14 cm² passes what s-wave scattering allows at 300 K, so it only shows that the capture is very fast.", "direct_multiphonon_cross_section_at_300_K_cm²": {"HSE06": 7.2e-15, "DD-r²SCAN": 2.1e-14, "r²SCAN": 1.8e-17}, "its_range_among_the_hybrids_in_decades": 0.5, "in_HSE06": {"coupling_eV_per_u½Å": 0.028, "coupling_taken_at": "Al_Hf–Ti_Hf(+1)", "Sommerfeld_factor_at_300_K": 1.0, "coefficient_at_300_K_cm³_per_s": 4.7e-08, "cross_section_cm²": {"150 K": 8.7e-15, "450 K": 6.3e-15}, "its_activation_energy_near_300_K_eV": -0.01}}, "agreement_between_methods": {"the_level_lies": {"in the gap's lower half": "HSE06, DD-r²SCAN and HISS", "outside the gap": "r²SCAN"}, "the_lower_barrier_on_the_curves_is": {"the hole's": "HSE06, DD-r²SCAN, HISS and r²SCAN"}, "the_electron's_capture_is": {"inverted": "HSE06, DD-r²SCAN, HISS and r²SCAN"}, "the_hole's_capture_is": {"not inverted": "HSE06, DD-r²SCAN, HISS and r²SCAN"}, "range_of_λ_among_the_hybrids_as_percent_of_its_mean": 29}, "atoms_in_HSE06": {"bonds_and_near_distances_that_change_most_Å_from_+1_to_0": ["O9–O10 2.45 → 2.17", "O12–Ti1 2.290 → 2.473", "O10–Al1 2.127 → 1.962", "O9–Ti1 2.104 → 1.954", "O10–Ti1 2.186 → 2.074", "Hf1–O7 2.535 → 2.437", "O6–Ti1 1.955 → 2.047"], "columns": "atom | place at x = 0, in Å from the defect's middle | move to x = 1, in Å | moments at x = 0 and 1, in μB | Bader charges likewise", "nearest_atoms": ["Al1 | -0.24 -1.23 1.51 | 0.04 0.07 -0.07 | 0.01 0.00 | 2.59 2.59", "Ti1 | 0.24 1.23 -1.51 | 0.00 -0.13 0.01 | -0.02 -0.02 | 2.42 2.42", "O1 | 1.39 -2.08 1.52 | 0.01 -0.01 0.01 | 0.02 0.01 | -1.45 -1.46", "O2 | 1.28 -0.21 -2.04 | 0.05 -0.03 -0.11 | 0.07 0.00 | -1.25 -1.27", "O3 | 1.77 2.21 -1.08 | -0.01 -0.03 0.00 | 0.00 0.00 | -1.28 -1.30", "O4 | 0.48 -0.35 3.05 | 0.01 0.01 -0.01 | 0.01 0.00 | -1.44 -1.44", "O5 | -1.29 -2.54 2.44 | 0.01 0.01 -0.02 | 0.00 0.00 | -1.48 -1.47", "O6 | -0.44 2.57 -2.76 | -0.02 -0.01 0.01 | 0.00 0.00 | -1.35 -1.38", "O7 | -0.96 -2.17 -0.08 | 0.03 -0.08 -0.02 | 0.04 0.00 | -1.46 -1.47", "O8 | -1.71 0.03 2.00 | -0.04 0.01 0.07 | 0.03 0.00 | -1.47 -1.47", "O9 | -1.46 0.31 -0.70 | 0.13 0.02 0.05 | 0.75 0.45 | -0.84 -1.04", "O10 | 0.71 0.33 0.43 | -0.13 -0.03 -0.04 | 0.88 0.47 | -0.82 -1.13", "O11 | -0.97 0.11 -3.08 | 0.03 -0.01 0.00 | 0.04 0.01 | -1.36 -1.37", "O12 | -0.89 2.72 -0.18 | -0.06 0.09 0.02 | 0.01 0.00 | -1.38 -1.38", "Hf1 | 0.19 -4.01 -1.39 | -0.01 0.01 0.01 | 0.00 0.00 | 2.76 2.76"]}, "curves_in_HSE06": {"columns": "x | Q in u½Å | the cell's energy in eV above its own minimum, of Al_Hf–Ti_Hf(+1) | of Al_Hf–Ti_Hf(0). Brackets mark a point that the curve leaves out, as one charge's electrons are changing their state there or before it, and a dash one that wasn't obtained.", "points": ["-1.93 | -5.48 | 2.603 | –", "-1.42 | -4.02 | 1.400 | –", "-0.93 | -2.62 | 0.598 | –", "-0.45 | -1.26 | 0.140 | (1.506)", "0.00 | 0.00 | 0.000 | 0.797", "0.25 | 0.71 | 0.044 | 0.466", "0.50 | 1.42 | 0.175 | 0.215", "0.75 | 2.12 | 0.387 | 0.056", "1.00 | 2.83 | (0.628) | 0.000", "1.40 | 3.97 | (0.792) | 0.157", "1.77 | 5.02 | (1.237) | 0.623", "2.14 | 6.05 | (2.014) | 1.425", "2.49 | 7.06 | – | 2.629"]}, "host_crystal": {"primitive_cell_Å": ["5.1136 0.0000 -0.0068", "0.0000 5.1816 0.0000", "-0.8647 0.0000 5.2237"], "supercell_matrix": [[-1, 2, -1], [1, 2, 1], [2, -1, -1]], "nearest_image_Å": 12.4, "means_over_directions_in_r²SCAN": {"optical_permittivity": 4.55, "static_permittivity": 17.6, "mean_longitudinal_optical_phonon_meV": 83}, "masses_of_one_band_and_valley_in_HSE06": {"electron": {"density_of_states": 1.6, "harmonic_mean": 1.3}, "hole": {"density_of_states": 3.1, "harmonic_mean": 2.7}}}, "notes_on_the_results": {"notes_with_values_in_HSE06_unless_they_name_another_method": ["The search for starts, in HSE06 or r²SCAN, met a state well under its own lowest Al_Hf–Ti_Hf(+1), at this charge or another, in which the host had rearranged further or another defect had formed. That state wasn't taken as a start.", "This Al_Hf–Ti_Hf(0) lies 0.05 eV above the lowest that was found at that charge. The level between the two charges' lowest states is at 0.58 eV from the valence band's edge.", "The search for starts, in HSE06 or r²SCAN, met a state well under its own lowest Al_Hf–Ti_Hf(0), at this charge or another, in which the host had rearranged further or another defect had formed. That state wasn't taken as a start.", "In HSE06 a second electron changes its orbital between the two states, so a real capture probably passes through an excited state.", "In HISS an atom ended over 0.25 Å from its start, so the values are for another structure than HSE06's.", "In r²SCAN the level lies outside the gap, so one of the two charges would give up its carrier to a band."]}, "run_times": ["HSE06 relaxation and search for lower electronic states in our DFT code, 3 runs (144 atoms): 43 to 49 s each on one H100.", "HSE06 in our DFT code: both charges' relaxations, the points of both curves, and the searches for lower electronic states (144 atoms): 345 s on one H100.", "HSE06 relaxation of the perfect supercell, and band edges in the primitive cell, in our DFT code (144 atoms): 19 s on one H200.", "HSE06 electron–phonon couplings with the band edges in our DFT code (144 atoms): 123 s on one H100.", "DD-r²SCAN in our DFT code: both charges' relaxations, the points of both curves, and the searches for lower electronic states (144 atoms): 469 s on one H100.", "DD-r²SCAN relaxation of the perfect supercell, and band edges in the primitive cell, in our DFT code (144 atoms): 17 s on one H200.", "HISS in our DFT code: both charges' relaxations, the points of both curves, and the searches for lower electronic states (144 atoms): 404 s on one H100.", "HISS relaxation of the perfect supercell, and band edges in the primitive cell, in our DFT code (144 atoms): 49 s on one H200.", "r²SCAN in our DFT code: both charges' relaxations, the points of both curves, and the searches for lower electronic states (144 atoms): 1,645 s on 32 vCPUs (AMD EPYC 9755).", "r²SCAN relaxation of the perfect supercell, and band edges in the primitive cell, in our DFT code (144 atoms): 20 s on 32 vCPUs (AMD EPYC)."]}